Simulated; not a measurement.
{"step": "Si2H6* → SiH3SiH2* + H*", "covered_by": "N(CH3)2*, 3 in the cell, or 2.7 a nm²", "face": "Mo(110)", "about": "Part of a network of reactions for the thermal atomic layer deposition of Mo on itself. The slab was cut from the crystal at rev-vdW-DF2's lattice (a = 3.149 Å), and is 6.7 Å thick, with its lowest 50% of atoms held. In rev-vdW-DF2's tests of this slab with Cl, CO and an adatom, a finer k-mesh than the energies' moved an energy of adsorption by up to 0.03 eV (1.5%), a wider cell (where the site was the same) by 0.02 eV (0.8%), and more held layers by 0.02 eV (0.9%), where the percentages are of those energies' mean size. ", "method": "Plane-wave PAW DFT in our DFT code. rev-vdW-DF2 made the structures and vibrations, from starts that learned potentials proposed, and r²SCAN+rVV10, optB88-vdW and RPBE are single points on those structures. optB88-vdW is close kin to rev-vdW-DF2, so their agreement shows little. RPBE has no dispersion, so it binds large fragments too weakly, to the slab and to each other. A star marks what is adsorbed. Energies are electronic, with no zero-point energy unless they say so. PET-MAD ran with D3 dispersion. The slab is Mo64, with its lowest 32 atoms held, in a cell of 1.12 nm² by 27.5 Å, with a dipole correction. Its k-mesh is 2×2 shifted for structures and 3×3 for energies, which are extrapolated from a Gaussian smearing of 0.2 eV. Each energy had a search for lower electronic states. rev-vdW-DF2's also tested for a magnet, and the other methods have spin only where it found one. In a bond or a structure the slab's atoms are marked (s) and the layer's (l), and z is from the slab's highest atom under the layer alone. Atoms count as bonded within 1.22 times the sum of their covalent radii plus 0.1 Å, and hollows of different stacking aren't told apart. Wavenumbers are with the slab held still, so by the reduced mass the stretch of a bond to one of its atoms is too low, by up to about half where that atom is much the lighter. The layer is held still too, so the stretch of a heavy atom's bond to one of its light atoms can be several times too low. The layer's copies are spectators, and whatever the equation names is added to them. Every structure has that same count, which stay whole on the slab but are arranged anew, and its energy is taken against the layer alone, as its own search arranged it, which needn't be the lowest way. What is added can squeeze the spectators into the rest of a small cell, which can cost more than on a wide face at this coverage. Only a metal atom that is added, bare or in a complex, may bond to spectators, and not if one of its ligands is their like. Any other bond to one counts as another species, and so as another step. Whether such a layer would form, or last at a process's temperature, isn't tested here. Each reactant and product is at its lowest found, in a cell of its own with the whole layer. But Si2H6* was sought by landing the free molecule, so a lower form may lie behind a barrier. A path may pass through such a form, and the values still count from the given one.", "the_layer_alone_in_rev-vdW-DF2": {"copies_by_their_bonds": {"N to 2 Mo": 3}}, "search": "The learned potential PET-MAD began 18 scans and 40 guesses with the bonds half made, tried tops in 48 further arrangements of the spectators, and refined the lowest. DFT tried 2 of its lowest paths, and a lower one may exist. Moves between sites, of the spectators too, are taken to be faster than the step.", "known_errors": ["Against 15 barriers of small molecules on Ru, Rh, Ir and NiAl, derived from measurements (three are those of functionals that match molecular beams, one of them RPBE), the mean absolute error was 0.41 eV (46% of the mean size) in rev-vdW-DF2, 0.50 (55%) in r²SCAN+rVV10, 0.35 (39%) in optB88-vdW and 0.16 (18%) in RPBE. On average rev-vdW-DF2 put the 7 from the gas 0.56 eV (77%) too low, the 5 splittings on the surface 0.29 eV (31%) too low and the 3 recombinations 0.28 eV (22%) too high. In rev-vdW-DF2, 29 differences between them of over 0.2 eV (0.87 on average) were 58% off, and 86% had the right sign. So rev-vdW-DF2 missed our pass mark (0.2 eV and 25%, with differences under 50% off and 85% right in sign). RPBE met it. Trends between faces are barely tested. No measured case had a halogen, a precursor or a large ligand, or was on Mo or a silicide.", "That check is of clean faces. Among spectators only two values were checked, water's binding among O on Ru and CO's barrier to burning among O on Rh (with 0.44 of a layer, against the measured 0.5), and the mean absolute error was 0.18 eV (20% of the mean size) in rev-vdW-DF2, 0.33 (37%) in r²SCAN+rVV10, 0.18 (21%) in optB88-vdW and 0.27 (30%) in RPBE. These are too few for a pass.", "A lower arrangement may exist. A fragment that is no step's reactant has seldom had such a start.", "Of 161 random states and tops on covered faces, a search twice as long from another seed found one lower by over 0.1 eV for 29 (18%), by 1.12 eV at most, and only a higher one for 25. It found one for 1 of the 2 that had none.", "In 14 random cases with no spin in the narrower cells, VASP's r²SCAN+rVV10 gave the saddles' heights over their two ends within 0.008 eV of this program's on average (1.0% of their mean size), and 0.04 eV at worst."], "outcome": "In DFT a rough band between a minimum of the reactants and one of the products showed no saddle above both, so the top is the highest minimum on it.", "top_above_the_free_molecule_eV": {"covered": {"rev-vdW-DF2": -0.24, "r²SCAN+rVV10": -0.24, "optB88-vdW": -0.33, "RPBE": 0.13, "range": "0.46 eV, 196% of their mean size (0.09 eV without RPBE)", "signs": "differ, but only by RPBE's"}}, "top_above_the_products_eV": {"covered": {"rev-vdW-DF2": 3.57, "r²SCAN+rVV10": 4.15, "optB88-vdW": 3.15, "RPBE": 2.51, "range": "1.64 eV, 49% of their mean size (1.00 eV without RPBE)"}}, "rates": {"about": "By transition-state theory, at kT/h over the highest in free energy of the top and the two sides, with no tunnelling, diffusion or count of equivalent paths. Where two fragments meet, a constant is per site, and is to be multiplied by both coverages. The adsorbate's atoms vibrate harmonically on a rigid slab, with imaginary modes and those under 50 cm⁻¹ raised to that, which understates the entropy of what is loosely bound. They leave out the layer's own vibrations and the entropy of its arrangements. The reactants apart have no energy here, so no rise to them is counted.", "°C": [200, 300, 400], "backward": {"rev-vdW-DF2_zero_point_change_to_the_top_eV": 0.14, "rev-vdW-DF2_prefactor_over_the_top_at_300_°C_per_s": "1.0e+16", "log10_rate_constant_per_s": {"rev-vdW-DF2": [-23.7, -16.6, -11.7], "r²SCAN+rVV10": [-29.8, -21.6, -15.9], "optB88-vdW": [-19.2, -12.9, -8.5], "RPBE": [-12.4, -7.3, -3.7], "range": [17.4, 14.3, 12.2], "range_without_RPBE": [10.6, 8.7, 7.4]}}}, "in_rev-vdW-DF2": {"apart": {"H*": "H to 3 Mo", "SiH3SiH2*": "Si to 3 Mo (×2); H to 1 Mo (×3)"}, "along_the_path": {"before": {"eV_against_the_top_on_the_structures_mesh": 0.0, "parting_Si1–H2_Å": 1.5, "bonded": "it lies clear of the slab"}, "top": {"eV_against_the_top_on_the_structures_mesh": 0.0, "parting_Si1–H2_Å": 1.5, "bonded": "it lies clear of the slab"}, "after": {"eV_against_the_top_on_the_structures_mesh": -3.34, "parting_Si1–H2_Å": 2.78, "bonded": "Si to 3 Mo; H to 3 Mo (×2); H to 1 Mo"}}, "at_the_top": {"bonds_to_the_slab_Å": "none, and the nearest contact is 4.31 Å", "own_bonds_Å": {"Si1–H2": 1.5, "Si1–H3": 1.49, "Si1–H4": 1.49, "Si1–Si5": 2.35, "Si5–H6": 1.49, "Si5–H7": 1.5, "Si5–H8": 1.49}, "bader_charge_e": -0.0, "bader_charges_e": {"Si1": 1.95, "H2": -0.65, "H3": -0.65, "H4": -0.64, "Si5": 1.93, "H6": -0.65, "H7": -0.65, "H8": -0.65}, "work_function_eV": {"the_layer_alone": 3.48, "with_it": 3.5}, "wavenumbers_cm-1": "24 36 42 52 66 112 190 363 368 415 609 612 813 888 909 915 924 929 2140 2145 2149 2153 2158 2163", "to_the_nearest_spectators_Å": ["Si1–H(l) 3.21", "Si1–C(l) 3.90", "Si5–C(l) 4.20"], "structure_Å": "Si1 0.00 0.00 5.49; H2 -1.25 -0.70 5.92; H3 1.16 -0.65 6.17; H4 0.15 -0.16 4.01; Si5 -0.12 2.27 6.08; H6 -1.22 2.95 5.34; H7 1.16 2.96 5.76; H8 -0.38 2.41 7.55; H(l) -2.14 -0.72 3.21; C(l) 2.30 1.30 2.62; C(l) 0.54 4.59 2.64"}}, "notes": ["Si2H6* has no energy on this layer, as no state was found in which both stay whole, with no bond between them that would count as another species.", "Past the top further bonds part, to give SiH3SiH* + 2 H*, so the path doesn't end at the equation's products."], "doubts": ["Some of these results are doubtful; see the notes after them."], "notes_on_the_results": {"doubts": ["In rev-vdW-DF2 3 of 4 starts of SiH3SiH2* didn't stay as they were. The lowest of those became SiH3Si* + 2 H*, 0.81 eV below the given state, which may be short-lived.", "Another path has a saddle in rev-vdW-DF2, at +0.45 eV from this top."]}, "run_times": ["a search for a fragment's layers with the learned potential PET-MAD (136 atoms): 2,316 s on 16 vCPUs (AMD EPYC).", "anneals by molecular dynamics, and relaxations with a learned potential, and not DFT (91 atoms): 99 s on one shared H100.", "relaxations with a learned potential, and not DFT (91 atoms): 2 s on one shared H100.", "rev-vdW-DF2 relaxation of a slab in our DFT code, 4 runs (91 atoms): 76 to 99 s each on 16 vCPUs (AMD EPYC).", "rev-vdW-DF2 single point on a slab in our DFT code, with a search for lower electronic states, 4 runs (91 to 99 atoms): 42 to 885 s each on 16 vCPUs (AMD EPYC, Intel Xeon).", "a search for a fragment's poses with the learned potential PET-MAD (72 atoms): 119 s on 16 vCPUs (AMD EPYC).", "a search for a fragment's poses among spectators with the learned potential PET-MAD (99 atoms): 424 s on 16 vCPUs (AMD EPYC).", "a search for a step's saddles with the learned potential PET-MAD (99 atoms): 1,886 s on 16 vCPUs (Intel Xeon).", "rev-vdW-DF2 search for a saddle and its ends in our DFT code, with the learned potential PET-MAD choosing the steps (99 atoms): 2,502 s on 16 vCPUs (AMD EPYC).", "r²SCAN+rVV10 single point on a slab in our DFT code, with a search for lower electronic states, 2 runs (91 to 99 atoms): 344 to 357 s each on 16 vCPUs (AMD EPYC, Intel Xeon).", "optB88-vdW single point on a slab in our DFT code, with a search for lower electronic states, 2 runs (91 to 99 atoms): 96 to 114 s each on 16 vCPUs (AMD EPYC, Intel Xeon).", "RPBE single point on a slab in our DFT code, with a search for lower electronic states, 2 runs (91 to 99 atoms): 57 to 105 s each on 16 vCPUs (AMD EPYC, Intel Xeon).", "rev-vdW-DF2 force constants of an adsorbate by finite differences in our DFT code, 2 runs (99 atoms): 512 to 1,134 s each on 16 vCPUs (AMD EPYC, Intel Xeon)."]}